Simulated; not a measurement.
{"material": "amorphous SiO₂/largely crystalline HfO₂ with an oxide layer of 75% Ta and 25% Nb", "family": "dipole layers between amorphous silica and largely crystalline hafnia", "design": {"dopant": "Ta", "codopant": "Nb", "share": 25}, "added_cations_1e14_per_cm2": {"Nb": 1.81, "Ta": 5.44}, "method": "Learned potentials made this structure. NEP89 quenched the two films, and PET-MAD relaxed them, and then, with every mass set to 25 u, melted the middle of the stack at 5000 K, held it at 3200 K for 4.5 ps, cooled it to 1400 K in 9 ps and then to 100 K, and relaxed it. r²SCAN at 500 eV (PAW, Γ point, dipole correction) then relaxed it for up to 12 steps, towards 0.12 eV/Å. Atoms tagged 0 stayed where the potentials put them, and those tagged 2 moved as one body. The undoped stacks' and crystalline oxides' values were calculated beforehand in the DFT code, with the same PAW files. A threshold shift is the vacuum step of a blank, which is the same stack with a layer of HfO₂, less this stack's.", "check_against_measurements": "This method missed its check: for six elements, differences between mean shifts were 0.32 V off, where 0.25 was allowed and predicting no change gives 0.44. That supports a large change's direction, and not its size. The other quantities are unchecked. No measured shift was compared for Nb.", "limits": "There is no silicon channel, gate metal or fixed charge, and the layer was put at the interface by hand. The potentials have no explicit long-range electrostatics. PET-MAD's energies favour large dipoles more than r²SCAN's do, so it probably exaggerates differences between layers. The slab's free faces can set its gap. The melt's height is fixed by an assumed volume for each oxide, which the added thickness mostly repeats.", "note": "This is one small glass. Its step scatters from glass to glass by 0.6 to 1.2 V, depending on the layer, so only the mean of many is a prediction. A state's shares are as the DFT code divides it among the atoms, and another division would give other shares.", "zero_of_the_shifts": "The blank only adds HfO₂ to HfO₂, which should shift nothing, yet its vacuum step lies 0.26 ± 0.05 V from that of the stack with no layer, for an unknown cause. So the zero of these shifts is unsure by about that much, and those from the blank were mostly more negative than the measured ones. This layer's mean shift is negative from the blank and positive from the stack with no layer, so the calculation doesn't show which way it moves a threshold.", "threshold_shift_of_all_cells_V": {"mean": -0.196, "standard_error": 0.076, "cells": 127, "mean_from_the_stack_with_no_layer": 0.067}, "r2SCAN": {"vacuum_step_hafnia_less_silica_eV": -1.186, "slab_gap_eV": 3.431, "highest_filled_state_shares": {"Si": 0.01, "O": 0.95, "Hf": 0.04, "Nb": 0.0, "Ta": 0.01}, "lowest_empty_state_shares": {"Si": 0.0, "O": 0.33, "Hf": 0.08, "Nb": 0.57, "Ta": 0.02}, "threshold_shift_V": -0.956, "largest_force_left_eV_per_angstrom": 0.047, "dopants": {"Nb": {"effective_coordination_number": 5.37, "oxygen_bond_angstrom": 1.955, "share_of_its_oxygens_on_Si": 0.08, "share_of_its_oxygens_on_Hf": 0.75}, "Ta": {"effective_coordination_number": 4.89, "oxygen_bond_angstrom": 1.928, "share_of_its_oxygens_on_Si": 0.37, "share_of_its_oxygens_on_Hf": 0.44}}, "Si_O_Si_bridges": 41, "oxygens_on_one_Si": 14, "O_O_bonds": 0}, "structure_from_the_learned_potentials": {"cell_angstrom": [10.5, 10.5, 30.0], "elements": "Si Si O O O Si O Si Si O O Si O O Si O O O O O O Si O O Si Si Si Si O O O Si O O O O Si O Si O O O O O Si O O O Si O O Si O Si O O Si O O O Si O Si O O O O O Si O Si O Hf O Hf O O O O O O O O O Hf Hf Hf Hf O O O O O O O Hf Hf Hf O O O O O Hf Hf O O O O Hf O Hf O O O Hf O Hf Hf O Hf O O Hf O O O O Hf Hf Hf O Hf O O O O O Hf O Hf O O O Nb O O Ta O O O O Nb O O Ta Ta O O O Ta O O O O O Ta O O O Ta O", "tags": "1101001110111000010010110100001001100010000000110111110001011111001110111111111111212121212221121122212222212222121221221212122121211121211112221111111111111111111111111111", "positions_angstrom": [[10.184, 2.643, 12.359], [5.679, 7.496, 9.62], [6.332, 1.3, 5.31], [2.26, 4.722, 14.468], [5.314, 8.679, 8.518], [4.929, 1.329, 6.164], [4.915, 1.639, 11.827], [7.989, 4.025, 10.685], [2.738, 10.038, 13.576], [9.841, 3.925, 7.038], [6.541, 3.622, 11.293], [8.267, 0.574, 12.842], [1.081, 3.013, 11.642], [1.359, 10.039, 5.557], [8.41, 9.022, 7.505], [3.289, 8.158, 5.737], [5.456, 6.79, 6.534], [9.039, 2.979, 11.282], [3.045, 9.826, 7.75], [9.927, 9.384, 7.076], [5.24, 8.325, 17.232], [8.284, 3.799, 7.499], [4.416, 6.582, 10.125], [1.338, 9.668, 14.367], [10.483, 0.13, 6.202], [9.052, 6.596, 12.135], [7.74, 1.018, 6.085], [6.879, 6.454, 7.228], [4.402, 2.863, 6.244], [0.426, 1.409, 7.072], [2.625, 0.474, 12.238], [3.821, 6.833, 6.516], [3.861, 0.31, 5.474], [5.507, 8.376, 14.234], [6.046, 0.814, 16.887], [8.003, 7.577, 6.9], [0.567, 2.962, 7.464], [3.082, 6.84, 7.995], [1.704, 3.329, 10.192], [7.867, 2.301, 7.071], [8.279, 9.181, 9.097], [9.19, 0.723, 5.331], [6.716, 6.516, 8.848], [3.444, 5.372, 5.89], [4.472, 10.071, 8.523], [1.948, 3.514, 6.889], [3.211, 7.537, 15.377], [4.134, 10.442, 10.057], [2.856, 9.693, 6.12], [8.384, 5.506, 11.174], [9.797, 1.109, 12.784], [3.366, 5.733, 9.192], [6.531, 8.172, 10.826], [9.402, 4.507, 19.061], [8.104, 3.951, 9.091], [0.556, 2.949, 9.082], [3.469, 4.04, 6.84], [4.428, 6.079, 13.563], [7.447, 10.14, 6.867], [7.912, 10.276, 11.476], [5.969, 2.656, 12.475], [2.944, 2.267, 10.163], [4.078, 7.568, 13.991], [3.299, 8.597, 13.016], [3.98, 4.497, 8.345], [5.157, 0.792, 7.698], [2.199, 4.92, 10.034], [7.184, 1.753, 13.108], [3.609, 1.09, 11.078], [7.414, 4.981, 6.803], [8.002, 8.894, 10.65], [9.193, 7.965, 11.262], [7.747, 1.262, 20.572], [10.202, 3.494, 13.697], [9.445, 9.246, 19.052], [8.253, 4.793, 20.185], [9.325, 7.54, 20.878], [4.315, 5.402, 19.074], [5.78, 5.44, 21.044], [2.525, 5.536, 20.797], [5.893, 0.191, 20.246], [9.251, 10.402, 20.701], [2.358, 9.581, 24.681], [0.372, 4.87, 19.714], [2.356, 2.897, 23.155], [3.845, 1.082, 16.466], [5.855, 8.146, 23.161], [7.428, 6.749, 20.404], [4.106, 6.742, 22.675], [5.838, 2.672, 21.096], [9.357, 9.577, 24.686], [7.606, 9.264, 22.868], [2.355, 1.521, 24.628], [7.07, 2.495, 19.018], [2.36, 8.675, 17.275], [4.108, 0.232, 24.253], [0.74, 6.692, 20.617], [5.912, 4.123, 19.532], [2.356, 6.771, 24.631], [0.606, 9.264, 22.865], [0.609, 6.743, 22.674], [3.949, 0.146, 18.482], [0.606, 4.014, 22.863], [5.856, 2.898, 23.156], [7.607, 0.23, 24.254], [2.354, 4.329, 24.682], [7.605, 6.744, 22.675], [2.348, 2.771, 20.998], [4.105, 1.493, 22.672], [7.607, 5.481, 24.254], [0.609, 1.492, 22.67], [9.356, 2.897, 23.155], [7.996, 0.275, 18.464], [5.858, 4.326, 24.684], [5.732, 7.889, 21.012], [4.106, 5.481, 24.256], [7.608, 1.493, 22.671], [6.059, 9.735, 18.406], [0.607, 5.48, 24.253], [9.357, 6.768, 24.628], [2.311, 9.328, 19.305], [4.107, 4.015, 22.867], [2.376, 5.764, 17.735], [9.356, 8.147, 23.159], [7.547, 8.367, 19.068], [4.11, 9.267, 22.864], [9.356, 1.517, 24.624], [7.056, 3.639, 16.647], [2.358, 8.147, 23.158], [4.18, 1.412, 20.454], [0.607, 0.232, 24.251], [2.372, 8.011, 21.063], [2.497, 4.26, 19.205], [0.653, 8.045, 19.175], [5.856, 9.575, 24.69], [0.568, 6.891, 15.435], [9.357, 4.327, 24.682], [2.485, 0.251, 20.724], [7.627, 5.631, 16.782], [9.426, 2.47, 20.987], [0.711, 1.488, 20.503], [5.858, 1.515, 24.623], [7.607, 4.015, 22.865], [5.854, 6.766, 24.63], [4.21, 6.64, 20.625], [10.338, 6.084, 12.932], [1.821, 1.103, 16.503], [0.168, 5.1, 14.631], [7.626, 7.557, 16.056], [8.123, 9.975, 14.069], [3.953, 2.966, 15.984], [4.812, 5.638, 16.22], [0.402, 2.215, 17.033], [4.183, 2.936, 19.085], [1.321, 2.608, 18.727], [7.32, 8.31, 14.439], [1.002, 8.603, 15.937], [5.214, 3.514, 13.618], [10.052, 9.135, 16.909], [7.912, 7.04, 13.256], [3.776, 7.002, 17.215], [9.349, 3.057, 18.266], [9.217, 5.653, 17.92], [6.68, 5.837, 18.569], [3.798, 7.816, 19.13], [0.614, 0.112, 18.954], [4.055, 4.508, 14.793], [8.948, 5.222, 15.27], [3.727, 0.184, 14.708], [0.612, 3.775, 16.196], [7.628, 1.96, 17.245], [9.228, 1.506, 16.307]]}, "structure_after_r2SCAN": {"cell_angstrom": [10.5, 10.5, 30.0], "elements": "Si Si O O O Si O Si Si O O Si O O Si O O O O O O Si O O Si Si Si Si O O O Si O O O O Si O Si O O O O O Si O O O Si O O Si O Si O O Si O O O Si O Si O O O O O Si O Si O Hf O Hf O O O O O O O O O Hf Hf Hf Hf O O O O O O O Hf Hf Hf O O O O O Hf Hf O O O O Hf O Hf O O O Hf O Hf Hf O Hf O O Hf O O O O Hf Hf Hf O Hf O O O O O Hf O Hf O O O Nb O O Ta O O O O Nb O O Ta Ta O O O Ta O O O O O Ta O O O Ta O", "tags": "1101001110111000010010110100001001100010000000110111110001011111001110111111111111212121212221121122212222212222121221221212122121211121211112221111111111111111111111111111", "positions_angstrom": [[10.222, 2.797, 12.379], [5.695, 7.509, 9.627], [6.332, 1.3, 5.31], [2.298, 4.946, 14.41], [5.314, 8.679, 8.518], [4.929, 1.329, 6.164], [4.945, 1.777, 11.739], [7.996, 4.189, 10.669], [2.748, 10.23, 13.502], [9.841, 3.925, 7.038], [6.549, 3.79, 11.266], [8.258, 0.727, 12.774], [1.119, 3.091, 11.634], [1.359, 10.039, 5.557], [8.41, 9.022, 7.505], [3.289, 8.158, 5.737], [5.456, 6.79, 6.534], [9.076, 3.242, 11.354], [3.045, 9.826, 7.75], [9.927, 9.384, 7.076], [5.224, 8.638, 17.16], [8.284, 3.799, 7.499], [4.434, 6.587, 10.122], [1.338, 9.89, 14.279], [10.483, 0.13, 6.202], [9.038, 6.726, 12.106], [7.74, 1.018, 6.085], [6.879, 6.454, 7.228], [4.402, 2.863, 6.244], [0.426, 1.409, 7.072], [2.628, 0.654, 12.168], [3.821, 6.833, 6.516], [3.861, 0.31, 5.474], [5.525, 8.575, 14.131], [6.046, 1.098, 16.801], [8.003, 7.577, 6.9], [0.567, 2.962, 7.464], [3.082, 6.84, 7.995], [1.706, 3.374, 10.168], [7.867, 2.301, 7.071], [8.279, 9.181, 9.097], [9.19, 0.723, 5.331], [6.716, 6.516, 8.848], [3.444, 5.372, 5.89], [4.472, 10.071, 8.523], [1.948, 3.514, 6.889], [3.24, 7.781, 15.288], [4.149, 10.493, 10.046], [2.856, 9.693, 6.12], [8.356, 5.708, 11.071], [9.786, 1.257, 12.713], [3.377, 5.746, 9.189], [6.534, 8.226, 10.824], [9.384, 4.795, 19.002], [8.104, 3.951, 9.091], [0.556, 2.949, 9.082], [3.469, 4.04, 6.84], [4.445, 6.285, 13.465], [7.447, 10.14, 6.867], [7.87, 10.416, 11.416], [5.965, 2.808, 12.42], [2.961, 2.341, 10.079], [4.095, 7.775, 13.894], [3.304, 8.794, 12.925], [3.98, 4.497, 8.345], [5.157, 0.792, 7.698], [2.184, 4.963, 10.004], [7.179, 1.905, 13.057], [3.642, 1.196, 11.01], [7.414, 4.981, 6.803], [7.982, 8.995, 10.653], [9.197, 8.137, 11.311], [7.731, 1.614, 20.469], [10.308, 3.604, 13.744], [9.428, 9.585, 18.946], [8.231, 5.133, 20.109], [9.299, 7.884, 20.779], [4.296, 5.759, 18.976], [5.753, 5.8, 20.945], [2.5, 5.886, 20.694], [5.865, 0.555, 20.149], [9.266, 10.77, 20.599], [2.32, 9.936, 24.579], [0.351, 5.195, 19.64], [2.318, 3.252, 23.053], [3.848, 1.324, 16.362], [5.818, 8.501, 23.059], [7.411, 7.083, 20.304], [4.069, 7.098, 22.573], [5.804, 3.024, 20.996], [9.32, 9.932, 24.584], [7.568, 9.62, 22.766], [2.318, 1.876, 24.526], [7.021, 2.833, 18.908], [2.354, 8.97, 17.16], [4.071, 0.587, 24.151], [0.713, 7.035, 20.521], [5.875, 4.46, 19.44], [2.319, 7.127, 24.529], [0.569, 9.62, 22.763], [0.572, 7.099, 22.572], [3.925, 0.462, 18.385], [0.568, 4.37, 22.761], [5.819, 3.253, 23.054], [7.57, 0.586, 24.152], [2.316, 4.685, 24.58], [7.567, 7.1, 22.573], [2.313, 3.114, 20.913], [4.068, 1.849, 22.57], [7.569, 5.836, 24.152], [0.571, 1.848, 22.568], [9.319, 3.252, 23.053], [7.975, 0.606, 18.402], [5.82, 4.681, 24.582], [5.696, 8.248, 20.89], [4.068, 5.836, 24.154], [7.57, 1.848, 22.569], [6.045, 10.06, 18.338], [0.57, 5.836, 24.151], [9.319, 7.123, 24.526], [2.285, 9.667, 19.185], [4.069, 4.37, 22.765], [2.348, 6.107, 17.653], [9.319, 8.502, 23.057], [7.531, 8.697, 18.978], [4.072, 9.622, 22.762], [9.319, 1.872, 24.522], [7.042, 3.916, 16.496], [2.32, 8.503, 23.056], [4.137, 1.761, 20.363], [0.57, 0.587, 24.149], [2.332, 8.361, 20.962], [2.458, 4.605, 19.106], [0.632, 8.391, 19.08], [5.818, 9.93, 24.588], [0.581, 7.128, 15.316], [9.32, 4.683, 24.58], [2.438, 0.594, 20.604], [7.641, 5.886, 16.686], [9.391, 2.839, 20.881], [0.667, 1.818, 20.404], [5.82, 1.87, 24.521], [7.57, 4.37, 22.763], [5.816, 7.122, 24.528], [4.18, 6.992, 20.53], [10.341, 6.171, 12.845], [1.828, 1.372, 16.42], [0.212, 5.29, 14.587], [7.618, 7.819, 16.016], [8.15, 10.136, 14.003], [3.974, 3.208, 15.929], [4.822, 5.889, 16.138], [0.414, 2.469, 16.985], [4.14, 3.286, 19.006], [1.305, 2.922, 18.665], [7.33, 8.483, 14.362], [0.988, 8.841, 15.847], [5.206, 3.676, 13.548], [10.032, 9.394, 16.805], [7.914, 7.135, 13.256], [3.796, 7.288, 17.125], [9.326, 3.342, 18.202], [9.208, 5.924, 17.838], [6.679, 6.129, 18.456], [3.756, 8.152, 19.037], [0.572, 0.47, 18.808], [4.09, 4.735, 14.719], [8.991, 5.437, 15.209], [3.736, 0.395, 14.621], [0.664, 4.06, 16.202], [7.622, 2.272, 17.158], [9.236, 1.794, 16.248]]}, "run_times": ["melt and quench of 2 cells with the learned potential PET-MAD, 64 runs (172 atoms): 3,466 to 6,627 s each on 4 vCPUs (AMD EPYC, Intel Xeon).", "r²SCAN relaxation, 128 runs (172 atoms): 137 to 808 s each on 16 vCPUs (AMD EPYC, Intel Xeon).", "HSE06 single point, 4 runs (172 atoms): 474 to 618 s each on 16 vCPUs (AMD EPYC)."]}